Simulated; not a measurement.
{"formula": "CaPt3O6", "space_group": "Cmmm", "property": "dielectric response", "method": {"name": "r²SCAN perturbation theory, at 0 K", "program": "dft", "known_error": "In our tests against measurements, in r²SCAN, electronic permittivities over 5, in transition metals' compounds, were typically 16% too high (12 crystals), and static ones under 20 in those compounds were 13% off (10, mostly measured at room temperature)."}, "notes": ["In our tests on crystals that have gaps under 1.5 eV and no Pb or Bi, the electronic permittivity was up to 40% off.", "The indices and the reflectance, at normal incidence, hold well below the gap and above the vibrations, and the polarisability is by Clausius and Mossotti's relation. A single permittivity is a mean over directions, and the single index and the reflectance follow from the mean electronic permittivity. The principal indices are listed lowest first, and the birefringence is their spread.", "Tensors have x along a and y in the plane of a and b, and a Born tensor is that of the atom at its site's listed position, with a row for each direction of the field. An element's sites are numbered in the structure's order.", "The listed frequencies are harmonic, at Γ and transverse, with each degenerate set given once. Stability away from Γ wasn't calculated.", "The values leave out spin–orbit coupling."], "caution": "Some of these results are doubtful; see the notes after them.", "structure": {"cell": {"a": 7.228, "b": 10.181, "c": 3.228}, "sites": [["Ca", "2a", 0, 0, 0], ["Pt", "2b", 0.5, 0, 0], ["Pt", "4f", 0.25, 0.25, 0.5], ["O", "4j", 0, 0.1625, 0.5], ["O", "8p", 0.2059, 0.3699, 0]], "relaxed_in": "r²SCAN", "starting_structure": "a calculated one, made by putting other elements into a structure from the Materials Project or the Crystallography Open Database and relaxing it with the learned potential PET-OMat"}, "values": {"static_permittivity": 15.1, "electronic_permittivity": 11.0, "ionic_permittivity": 4.15, "refractive_index": 3.31, "principal_refractive_indices": [3.043, 3.054, 3.788], "birefringence": 0.745, "reflectance_below_the_gap": 0.288, "electronic_polarisability_Å3_per_formula_unit": 21.8, "static_permittivity_tensor": [[13.1, 0, 0], [0, 12.0, 0], [0, 0, 20.4]], "electronic_permittivity_tensor": [[9.33, 0, 0], [0, 9.26, 0], [0, 0, 14.3]], "born_charges_e": [{"site": "Ca", "mean": 2.57, "tensor": [[2.17, 0, 0], [0, 3.35, 0], [0, 0, 2.19]]}, {"site": "Pt1", "mean": 0.43, "tensor": [[1.97, 0, 0], [0, 0.92, 0], [0, 0, -1.59]]}, {"site": "Pt2", "mean": 3.1, "tensor": [[2.55, 1.46, 0], [0.84, 1.26, 0], [0, 0, 5.5]]}, {"site": "O1", "mean": -1.8, "tensor": [[-3.12, 0, 0], [0, -1.3, 0], [0, 0, -0.99]]}, {"site": "O2", "mean": -1.4, "tensor": [[-0.75, 0.41, 0], [0.44, -1.05, 0], [0, 0, -2.4]]}], "infrared_active_frequencies_cm-1": [132, 136, 145, 165, 179, 222, 230, 287, 376, 461, 502, 573, 592, 614, 656, 678], "permittivity_that_each_adds": [1.11, 0.34, 0.38, 0.3, 0.0, 0.05, 0.02, 0.27, 0.27, 0.0, 0.03, 0.13, 0.63, 0.5, 0.1, 0.02], "other_optical_frequencies_cm-1": [123, 309, 337, 388, 501, 510, 521, 585, 645, 665, 680], "highest_polar_longitudinal_frequency_cm-1": 685}, "ground_state": {"method": "r²SCAN", "program": "dft", "energy_above_hull_meV_per_atom": 0, "magnetic_order": "none"}, "notes_on_the_results": {"notes": ["The k-mesh may be coarse for the vibrations. It wasn't refined further, since a small error in their forces would change the static permittivity by under 4%.", "The least direct gap is only 0.31 eV in r²SCAN, whose gaps are usually too narrow, so the electronic permittivity and the figures that grow with it may be too large. In our tests r²SCAN's ε∞ was 7% above measurement in GaAs, but 29% in Cu₂O, whose band edge has d states.", "Of the 4.15 that the ions add to the mean permittivity, 1.11 comes from the vibration at 132 cm⁻¹ (kinetic energy 87% Pt), 0.63 from that at 592 cm⁻¹ (90% O) and 0.50 from that at 614 cm⁻¹ (92% O). The polar vibrations' mean frequency, weighted by what each adds and taken over inverse squares, is 185 cm⁻¹.", "The lowest optical vibration's kinetic energy is 92% Pt, and the highest one's 100% O.", "The structure's symmetry forbids piezoelectricity.", "The remaining notes are on the crystal's structure and ground state.", "In r²SCAN, a gap as narrow as this crystal's is often half the real one, or less."]}, "run_times": {"this_property": ["r²SCAN DFPT Γ-point phonons, permittivity and Born charges with their ground state (10 atoms, 300 k-points, 684-point k-mesh for the density and further k-points of its own for the field's response): 88 s on 16 vCPUs (AMD EPYC)."]}}